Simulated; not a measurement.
{"material": "Ge₀.₉₃₇₅Sn₀.₀₆₂₅/In₀.₁₂₅Al₀.₃₁₂₅Ga₀.₅₆₂₅P₀.₈₇₅Sb₀.₁₂₅ on Ge(110)", "family": "junctions between semiconductors of different families", "design": {"substrate": "Ge", "face": "110", "first": "Ge0.9375Sn0.0625", "second": "In0.125Al0.3125Ga0.5625P0.875Sb0.125"}, "junction": "Ge₀.₉₃₇₅Sn₀.₀₆₂₅/In₀.₁₂₅Al₀.₃₁₂₅Ga₀.₅₆₂₅P₀.₈₇₅Sb₀.₁₂₅ on Ge(110)", "substrate": "Ge", "face": "110", "method": "VASP. Each layer is strained to the substrate's lattice and relaxed in r²SCAN+rVV10. Its band edges are HSE06's, plus the shift that spin–orbit coupling gives the valence edge in r²SCAN. A superlattice of the two, relaxed in r²SCAN, lines them up. An alloy's conduction edge is the centre of its lowest unfolded valley. Its valence edge comes from the centre of its cell's three top levels, split again by the standard three-band formula, with its parents' calculated splitting under this strain and the cell's own strength of spin–orbit coupling.", "check_against_measurements": {"summary": "Against 14 measured junctions between families, the barrier for holes missed by 0.38 eV on average and by up to 0.75. Ten have germanium or its tin alloy as one side, six of them from one laboratory, and all ten steps came out too large in size. Only two join a III–V to a II–VI, and both came out about 0.2 eV too small. The other two, with silicon and copper chloride, came out 0.6 eV too small, and silicon-rich layers were left out of these rules after that was seen. Ten were measured on (001), where the offset depends on the interface's make-up, and all were calculated on (110). Barriers for electrons missed by 0.34 on average, their changes were no better than predicting none, and the gaps weren't scored.", "properties": {"barrier for holes": {"bar": "missed, with values 0.38 eV off on average against a bar of 0.34, though its error in a change is 0.17 where predicting no change has 0.49", "least_change_taken_as_resolved": "0.65 eV"}}, "failed": {"barrier for electrons": "an error in a change of 0.34 eV, against a bar of 0.17 and 0.33 for predicting no change"}}, "limits": "The atoms are at rest and the interfaces abrupt. Each layer is taken as coherent and uniform, whether or not it could be grown so. This method's gaps are mostly too small, by up to about 0.3 eV in cubic III–V compounds, 0.5 in cubic II–VI ones and 0.9 in ZnO, so it can close a narrow gap that is really open. Real interfaces between families mix and dope each other, which is left out. Against the centre of the top levels in cells of 256 atoms, in r²SCAN without spin–orbit coupling, an alloy's valence edge was mostly within 0.04 eV, but up to 0.12 too low in alloys of very unlike anions, whose highest, partly localised level lay up to 0.18 above it. The small cell also mixes the valleys, so the conduction edge can lie 0.3 eV above the cell's lowest level, and is then uncertain by about 0.1.", "definition": "A barrier is the step in energy that a carrier meets in passing from the first layer into the second, as the mean of the superlattice's two interfaces. For electrons it is the second layer's conduction edge less the first's, and for holes the first layer's valence edge less the second's.", "barriers_eV": {"HSE06": {"electrons": 0.291, "holes": 0.95}, "HSE06 with spin–orbit coupling": {"electrons": 0.291, "holes": 0.992}}, "alignment_as_calculated": "of type I, with both carriers in the first layer, though its smaller barrier is near enough to zero for the method's error to change the type", "first_layer": {"material": "Ge0.9375Sn0.0625", "cell": "one special quasirandom structure of 32 atoms", "unstrained_a_by_Vegards_law_A": 5.705, "mean_strain_in_plane_percent": -0.96, "strain_along_growth_axis_percent": 0.59, "mean_tensile_stress_in_plane_GPa": -1.8, "mean_bond_lengths_A": {"Ge–Ge": 2.445, "Ge–Sn": 2.568}, "band_gap_eV": {"HSE06": 0.585, "HSE06 with spin–orbit coupling": 0.482}, "HSE06_valleys_above_conduction_edge_eV": {"L": [0.16, 0.18, 0.0, 0.01], "Γ": [0.06], "Δ": [0.37, 0.37, 0.25], "X": [0.48, 0.53, 0.34]}, "splitting_of_top_two_valence_bands_from_its_parents_under_this_strain_eV": 0.075, "small_cells_own_highest_level_above_the_valence_edge_eV": 0.0, "structure_before_relaxing": {"cell_A": [[7.99, 0.0, 0.0], [0.0, 11.3, 0.0], [0.0, 0.0, 8.115]], "symbols": ["Ge", "Ge", "Ge", "Ge", "Ge", "Ge", "Ge", "Ge", "Ge", "Ge", "Ge", "Ge", "Ge", "Sn", "Ge", "Ge", "Ge", "Ge", "Ge", "Ge", "Ge", "Ge", "Ge", "Ge", "Ge", "Ge", "Ge", "Ge", "Ge", "Ge", "Ge", "Sn"], "positions_A": [[0.0, 0.0, 1.014], [0.0, 1.412, 3.043], [1.998, 2.825, 3.043], [1.998, 4.238, 1.014], [0.0, 0.0, 5.072], [0.0, 1.412, 7.101], [1.998, 2.825, 7.101], [1.998, 4.238, 5.072], [0.0, 5.65, 1.014], [0.0, 7.062, 3.043], [1.998, 8.475, 3.043], [1.998, 9.888, 1.014], [0.0, 5.65, 5.072], [0.0, 7.062, 7.101], [1.998, 8.475, 7.101], [1.998, 9.888, 5.072], [3.995, 0.0, 1.014], [3.995, 1.412, 3.043], [5.993, 2.825, 3.043], [5.993, 4.238, 1.014], [3.995, 0.0, 5.072], [3.995, 1.412, 7.101], [5.993, 2.825, 7.101], [5.993, 4.238, 5.072], [3.995, 5.65, 1.014], [3.995, 7.062, 3.043], [5.993, 8.475, 3.043], [5.993, 9.888, 1.014], [3.995, 5.65, 5.072], [3.995, 7.062, 7.101], [5.993, 8.475, 7.101], [5.993, 9.888, 5.072]]}, "structure_after_relaxing": {"cell_A": [[7.99, 0.0, 0.0], [0.0, 11.3, 0.0], [0.0, 0.0, 8.116]], "symbols": ["Ge", "Ge", "Ge", "Ge", "Ge", "Ge", "Ge", "Ge", "Ge", "Ge", "Ge", "Ge", "Ge", "Sn", "Ge", "Ge", "Ge", "Ge", "Ge", "Ge", "Ge", "Ge", "Ge", "Ge", "Ge", "Ge", "Ge", "Ge", "Ge", "Ge", "Ge", "Sn"], "positions_A": [[0.003, 0.005, 1.016], [0.017, 1.429, 3.03], [2.015, 2.831, 3.028], [2.011, 4.206, 1.03], [0.086, 0.081, 5.074], [0.017, 1.43, 7.116], [1.997, 2.853, 7.116], [2.012, 4.211, 5.055], [0.013, 5.556, 1.098], [0.019, 7.027, 3.023], [2.002, 8.481, 3.04], [2.014, 9.906, 1.027], [-0.002, 5.581, 4.983], [0.014, 7.033, 7.113], [2.08, 8.563, 7.098], [2.018, 9.915, 5.055], [3.994, 0.028, 1.034], [3.98, 1.429, 3.031], [5.977, 2.808, 3.043], [5.975, 4.207, 1.03], [3.916, 0.106, 5.06], [3.98, 1.433, 7.118], [5.994, 2.831, 7.1], [5.976, 4.209, 5.055], [3.975, 5.634, 1.015], [3.981, 7.033, 3.026], [5.995, 8.399, 2.957], [5.977, 9.901, 1.037], [3.994, 5.658, 5.071], [3.972, 7.04, 7.118], [5.901, 8.482, 7.197], [5.981, 9.896, 5.058]]}}, "second_layer": {"material": "In0.125Al0.3125Ga0.5625P0.875Sb0.125", "cell": "one special quasirandom structure of 32 atoms", "unstrained_a_by_Vegards_law_A": 5.585, "mean_strain_in_plane_percent": 1.16, "strain_along_growth_axis_percent": -0.57, "mean_tensile_stress_in_plane_GPa": 2.1, "mean_bond_lengths_A": {"Al–P": 2.398, "Al–Sb": 2.593, "Ga–P": 2.395, "Ga–Sb": 2.574, "In–P": 2.528, "In–Sb": 2.704}, "band_gap_eV": {"HSE06": 1.826, "HSE06 with spin–orbit coupling": 1.765}, "HSE06_valleys_above_conduction_edge_eV": {"X": [0.05, 0.04, 0.0], "Δ": [0.08, 0.06, 0.06], "L": [0.24, 0.21, 0.39, 0.36], "Γ": [0.25]}, "splitting_of_top_two_valence_bands_from_its_parents_under_this_strain_eV": 0.096, "small_cells_own_highest_level_above_the_valence_edge_eV": 0.066, "structure_before_relaxing": {"cell_A": [[7.99, 0.0, 0.0], [0.0, 11.3, 0.0], [0.0, 0.0, 7.844]], "symbols": ["In", "P", "Ga", "P", "Ga", "P", "In", "P", "Al", "P", "Ga", "Sb", "Al", "P", "Al", "P", "Ga", "P", "Ga", "P", "Ga", "P", "Al", "P", "Al", "P", "Ga", "P", "Ga", "Sb", "Ga", "P"], "positions_A": [[0.0, 0.0, 0.98], [0.0, 1.412, 2.941], [1.998, 2.825, 2.941], [1.998, 4.238, 0.98], [0.0, 0.0, 4.902], [0.0, 1.412, 6.863], [1.998, 2.825, 6.863], [1.998, 4.238, 4.902], [0.0, 5.65, 0.98], [0.0, 7.062, 2.941], [1.998, 8.475, 2.941], [1.998, 9.888, 0.98], [0.0, 5.65, 4.902], [0.0, 7.062, 6.863], [1.998, 8.475, 6.863], [1.998, 9.888, 4.902], [3.995, 0.0, 0.98], [3.995, 1.412, 2.941], [5.993, 2.825, 2.941], [5.993, 4.238, 0.98], [3.995, 0.0, 4.902], [3.995, 1.412, 6.863], [5.993, 2.825, 6.863], [5.993, 4.238, 4.902], [3.995, 5.65, 0.98], [3.995, 7.062, 2.941], [5.993, 8.475, 2.941], [5.993, 9.888, 0.98], [3.995, 5.65, 4.902], [3.995, 7.062, 6.863], [5.993, 8.475, 6.863], [5.993, 9.888, 4.902]]}, "structure_after_relaxing": {"cell_A": [[7.99, 0.0, 0.0], [0.0, 11.3, 0.0], [0.0, 0.0, 7.854]], "symbols": ["In", "P", "Ga", "P", "Ga", "P", "In", "P", "Al", "P", "Ga", "Sb", "Al", "P", "Al", "P", "Ga", "P", "Ga", "P", "Ga", "P", "Al", "P", "Al", "P", "Ga", "P", "Ga", "Sb", "Ga", "P"], "positions_A": [[-0.131, 0.125, 1.012], [-0.01, 1.541, 3.062], [1.999, 2.822, 2.972], [1.976, 4.288, 1.103], [-0.022, 0.009, 4.856], [-0.104, 1.46, 6.738], [2.032, 2.834, 6.862], [1.995, 4.316, 4.801], [-0.018, 5.658, 1.012], [-0.035, 7.053, 2.968], [2.003, 8.344, 3.074], [2.068, 9.852, 0.989], [-0.037, 5.638, 4.883], [-0.051, 7.023, 6.851], [1.833, 8.449, 6.692], [1.97, 9.932, 4.866], [4.145, 0.074, 1.001], [4.028, 1.448, 2.968], [6.005, 2.84, 2.993], [6.015, 4.203, 1.009], [4.024, -0.027, 4.89], [4.125, 1.365, 6.852], [5.984, 2.857, 6.837], [6.002, 4.233, 4.893], [4.012, 5.538, 1.147], [4.027, 7.036, 2.982], [5.985, 8.448, 2.968], [5.935, 9.825, 1.016], [4.036, 5.534, 4.777], [3.992, 7.019, 6.856], [6.081, 8.554, 6.852], [6.02, 9.905, 4.874]]}}, "superlattice_before_relaxing": {"cell_A": [[7.99, 0.0, 0.0], [0.0, 11.3, 0.0], [0.0, 0.0, 31.939]], "symbols": ["Ge", "Ge", "Ge", "Ge", "Ge", "Ge", "Ge", "Ge", "Ge", "Ge", "Ge", "Ge", "Ge", "Sn", "Ge", "Ge", "Ge", "Ge", "Ge", "Ge", "Ge", "Ge", "Ge", "Ge", "Ge", "Ge", "Ge", "Ge", "Ge", "Ge", "Ge", "Sn", "Ge", "Ge", "Ge", "Ge", "Ge", "Ge", "Ge", "Ge", "Ge", "Ge", "Ge", "Ge", "Ge", "Sn", "Ge", "Ge", "Ge", "Ge", "Ge", "Ge", "Ge", "Ge", "Ge", "Ge", "Ge", "Ge", "Ge", "Ge", "Ge", "Ge", "Ge", "Sn", "In", "P", "Ga", "P", "Ga", "P", "In", "P", "Al", "P", "Ga", "Sb", "Al", "P", "Al", "P", "Ga", "P", "Ga", "P", "Ga", "P", "Al", "P", "Al", "P", "Ga", "P", "Ga", "Sb", "Ga", "P", "In", "P", "Ga", "P", "Ga", "P", "In", "P", "Al", "P", "Ga", "Sb", "Al", "P", "Al", "P", "Ga", "P", "Ga", "P", "Ga", "P", "Al", "P", "Al", "P", "Ga", "P", "Ga", "Sb", "Ga", "P"], "positions_A": [[0.003, 0.005, 1.016], [0.017, 1.429, 3.03], [2.015, 2.831, 3.028], [2.011, 4.206, 1.03], [0.086, 0.081, 5.074], [0.017, 1.43, 7.116], [1.997, 2.853, 7.116], [2.012, 4.211, 5.055], [0.013, 5.556, 1.098], [0.019, 7.027, 3.023], [2.002, 8.481, 3.04], [2.014, 9.906, 1.027], [7.989, 5.581, 4.983], [0.014, 7.033, 7.113], [2.08, 8.563, 7.098], [2.018, 9.915, 5.055], [3.994, 0.028, 1.034], [3.98, 1.429, 3.031], [5.977, 2.808, 3.043], [5.975, 4.207, 1.03], [3.916, 0.106, 5.06], [3.98, 1.433, 7.118], [5.994, 2.831, 7.1], [5.976, 4.209, 5.055], [3.975, 5.634, 1.015], [3.981, 7.033, 3.026], [5.995, 8.399, 2.957], [5.977, 9.901, 1.037], [3.994, 5.658, 5.071], [3.972, 7.04, 7.118], [5.901, 8.482, 7.197], [5.981, 9.896, 5.058], [0.003, 0.005, 9.131], [0.017, 1.429, 11.146], [2.015, 2.831, 11.144], [2.011, 4.206, 9.146], [0.086, 0.081, 13.189], [0.017, 1.43, 15.232], [1.997, 2.853, 15.232], [2.012, 4.211, 13.171], [0.013, 5.556, 9.214], [0.019, 7.027, 11.139], [2.002, 8.481, 11.156], [2.014, 9.906, 9.143], [7.989, 5.581, 13.099], [0.014, 7.033, 15.229], [2.08, 8.563, 15.214], [2.018, 9.915, 13.171], [3.994, 0.028, 9.15], [3.98, 1.429, 11.147], [5.977, 2.808, 11.159], [5.975, 4.207, 9.146], [3.916, 0.106, 13.176], [3.98, 1.433, 15.234], [5.994, 2.831, 15.216], [5.976, 4.209, 13.171], [3.975, 5.634, 9.131], [3.981, 7.033, 11.142], [5.995, 8.399, 11.073], [5.977, 9.901, 9.153], [3.994, 5.658, 13.187], [3.972, 7.04, 15.234], [5.901, 8.482, 15.313], [5.981, 9.896, 13.174], [7.859, 0.125, 17.244], [7.98, 1.541, 19.294], [1.999, 2.822, 19.204], [1.976, 4.288, 17.335], [7.969, 0.009, 21.088], [7.886, 1.46, 22.97], [2.032, 2.834, 23.094], [1.995, 4.316, 21.033], [7.973, 5.658, 17.244], [7.955, 7.053, 19.2], [2.003, 8.344, 19.306], [2.068, 9.852, 17.221], [7.953, 5.638, 21.115], [7.939, 7.023, 23.082], [1.833, 8.449, 22.924], [1.97, 9.932, 21.097], [4.145, 0.074, 17.233], [4.028, 1.448, 19.2], [6.005, 2.84, 19.225], [6.015, 4.203, 17.241], [4.024, 11.273, 21.122], [4.125, 1.365, 23.083], [5.984, 2.857, 23.069], [6.002, 4.233, 21.125], [4.012, 5.538, 17.379], [4.027, 7.036, 19.214], [5.985, 8.448, 19.2], [5.935, 9.825, 17.248], [4.036, 5.534, 21.009], [3.992, 7.019, 23.088], [6.081, 8.554, 23.084], [6.02, 9.905, 21.105], [7.859, 0.125, 25.097], [7.98, 1.541, 27.147], [1.999, 2.822, 27.058], [1.976, 4.288, 25.188], [7.969, 0.009, 28.941], [7.886, 1.46, 30.824], [2.032, 2.834, 30.947], [1.995, 4.316, 28.887], [7.973, 5.658, 25.097], [7.955, 7.053, 27.053], [2.003, 8.344, 27.159], [2.068, 9.852, 25.075], [7.953, 5.638, 28.969], [7.939, 7.023, 30.936], [1.833, 8.449, 30.777], [1.97, 9.932, 28.951], [4.145, 0.074, 25.087], [4.028, 1.448, 27.053], [6.005, 2.84, 27.078], [6.015, 4.203, 25.094], [4.024, 11.273, 28.976], [4.125, 1.365, 30.937], [5.984, 2.857, 30.922], [6.002, 4.233, 28.978], [4.012, 5.538, 25.232], [4.027, 7.036, 27.067], [5.985, 8.448, 27.054], [5.935, 9.825, 25.101], [4.036, 5.534, 28.863], [3.992, 7.019, 30.942], [6.081, 8.554, 30.938], [6.02, 9.905, 28.959]]}, "superlattice_after_relaxing": {"cell_A": [[7.99, 0.0, 0.0], [0.0, 11.3, 0.0], [0.0, 0.0, 31.939]], "symbols": ["Ge", "Ge", "Ge", "Ge", "Ge", "Ge", "Ge", "Ge", "Ge", "Ge", "Ge", "Ge", "Ge", "Sn", "Ge", "Ge", "Ge", "Ge", "Ge", "Ge", "Ge", "Ge", "Ge", "Ge", "Ge", "Ge", "Ge", "Ge", "Ge", "Ge", "Ge", "Sn", "Ge", "Ge", "Ge", "Ge", "Ge", "Ge", "Ge", "Ge", "Ge", "Ge", "Ge", "Ge", "Ge", "Sn", "Ge", "Ge", "Ge", "Ge", "Ge", "Ge", "Ge", "Ge", "Ge", "Ge", "Ge", "Ge", "Ge", "Ge", "Ge", "Ge", "Ge", "Sn", "In", "P", "Ga", "P", "Ga", "P", "In", "P", "Al", "P", "Ga", "Sb", "Al", "P", "Al", "P", "Ga", "P", "Ga", "P", "Ga", "P", "Al", "P", "Al", "P", "Ga", "P", "Ga", "Sb", "Ga", "P", "In", "P", "Ga", "P", "Ga", "P", "In", "P", "Al", "P", "Ga", "Sb", "Al", "P", "Al", "P", "Ga", "P", "Ga", "P", "Ga", "P", "Al", "P", "Al", "P", "Ga", "P", "Ga", "Sb", "Ga", "P"], "positions_A": [[-0.009, 0.087, 1.072], [0.015, 1.557, 3.045], [1.998, 2.964, 3.04], [1.975, 4.321, 1.039], [0.092, 0.178, 5.058], [0.019, 1.548, 7.088], [1.999, 2.973, 7.132], [2.025, 4.323, 5.074], [-0.015, 5.736, 0.95], [0.018, 7.155, 2.944], [2.006, 8.605, 3.029], [1.964, 9.95, 0.98], [7.994, 5.682, 4.905], [0.014, 7.142, 7.052], [2.086, 8.671, 7.076], [2.032, 10.026, 5.042], [4.013, 0.012, 0.976], [3.985, 1.55, 2.928], [5.997, 2.937, 3.036], [6.02, 4.22, 0.958], [3.916, 0.243, 4.995], [3.984, 1.554, 7.081], [5.999, 2.952, 7.094], [5.972, 4.323, 5.05], [4.019, 5.611, 1.169], [3.988, 7.146, 3.059], [5.994, 8.516, 2.934], [6.036, 9.92, 0.944], [4.0, 5.78, 5.092], [3.978, 7.154, 7.126], [5.902, 8.6, 7.197], [5.972, 10.013, 5.044], [0.007, 0.123, 9.09], [0.021, 1.526, 11.104], [2.011, 2.941, 11.172], [2.012, 4.322, 9.168], [0.083, 0.207, 13.153], [-0.003, 1.606, 15.146], [2.021, 2.963, 15.248], [2.021, 4.358, 13.187], [0.015, 5.683, 9.185], [0.022, 7.157, 11.118], [2.001, 8.621, 11.114], [2.013, 10.024, 9.102], [7.976, 5.716, 13.085], [-0.008, 7.003, 15.323], [2.084, 8.472, 15.019], [2.021, 10.031, 13.137], [3.993, 0.144, 9.117], [3.976, 1.528, 11.138], [5.981, 2.897, 11.15], [5.98, 4.321, 9.148], [3.923, 0.232, 13.197], [4.01, 1.518, 15.291], [5.976, 2.984, 15.182], [5.971, 4.346, 13.124], [3.98, 5.749, 9.128], [3.981, 7.176, 11.109], [5.999, 8.538, 11.103], [5.983, 10.024, 9.158], [4.013, 5.785, 13.119], [3.982, 6.99, 15.237], [5.877, 8.502, 15.371], [5.982, 10.001, 13.256], [7.839, 0.036, 17.18], [7.97, 1.407, 19.288], [2.004, 2.679, 19.206], [2.011, 4.141, 17.316], [7.956, -0.093, 21.109], [7.882, 1.347, 23.003], [2.026, 2.725, 23.08], [1.982, 4.209, 21.014], [7.995, 5.453, 17.426], [7.948, 6.946, 19.288], [1.998, 8.226, 19.312], [2.079, 9.782, 17.24], [7.949, 5.534, 21.177], [7.94, 6.919, 23.127], [1.828, 8.345, 22.938], [1.959, 9.826, 21.104], [4.109, 0.067, 17.29], [4.017, 1.337, 19.29], [5.985, 2.711, 19.238], [5.97, 4.153, 17.291], [4.018, 11.153, 21.173], [4.119, 1.26, 23.11], [5.981, 2.746, 23.079], [6.002, 4.123, 21.131], [3.977, 5.538, 17.26], [4.013, 6.923, 19.196], [5.964, 8.337, 19.241], [5.866, 9.778, 17.342], [4.029, 5.418, 20.997], [3.986, 6.907, 23.087], [6.079, 8.441, 23.099], [6.013, 9.793, 21.136], [7.868, 0.019, 25.147], [7.982, 1.451, 27.202], [2.004, 2.725, 27.044], [1.975, 4.18, 25.173], [7.98, -0.12, 28.975], [7.909, 1.25, 30.942], [2.005, 2.726, 30.943], [1.997, 4.201, 28.878], [7.975, 5.546, 25.116], [7.954, 6.938, 27.062], [2.006, 8.217, 27.189], [2.075, 9.737, 25.102], [7.974, 5.523, 28.969], [7.988, 7.005, 30.867], [1.834, 8.514, 30.929], [1.981, 9.818, 28.967], [4.147, -0.03, 25.103], [4.029, 1.354, 27.055], [6.001, 2.75, 27.082], [6.015, 4.1, 25.096], [4.021, 11.15, 28.945], [4.084, 1.246, 30.887], [5.996, 2.683, 30.916], [6.013, 4.116, 29.005], [4.009, 5.428, 25.243], [4.032, 6.908, 27.101], [5.984, 8.331, 27.028], [5.937, 9.72, 25.098], [4.032, 5.43, 28.935], [4.001, 7.051, 30.954], [6.143, 8.524, 30.883], [6.021, 9.803, 28.888]]}, "run_times": ["r²SCAN+rVV10 relaxation of a strained layer in VASP, 2 runs (32 atoms): 1,335 to 1,454 s each on 16 vCPUs (AMD EPYC).", "r²SCAN and HSE06 levels of a strained layer in VASP, 2 runs (32 atoms): 1,332 to 3,406 s each on 16 vCPUs (AMD EPYC, Intel Xeon).", "r²SCAN levels of a strained layer, without and with spin–orbit coupling, in VASP, 2 runs (32 atoms): 785 to 786 s each on 16 vCPUs (AMD EPYC).", "r²SCAN relaxation of the superlattice in VASP (128 atoms): 3,918 s on 60 vCPUs (AMD EPYC)."]}